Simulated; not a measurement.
{"series": "The ions of V(OiPr)ₙ, in the gas", "what_changes": "the number of OiPr ligands, n", "about": "These values are gathered from the members' own records, and the series may have further members that aren't given here. A pair of members is compared in the methods that have both. The methods disagree on it if two put it in opposite orders, each by more than any stated margin, and it's otherwise too close to tell if one is within that margin. Signs are counted likewise. A percentage is null where the mean size is within the margin. Agreement between methods doesn't show that they're right.", "quantities": [{"quantity": "the vertical ionisation energy, in eV", "methods_and_checks": ["Single points in PySCF, in a triple-zeta basis with diffuse functions (quadruple zeta for CCSD(T)), on ωB97X-D3(BJ) structures, with a shared spin–orbit shift and, unless the value is vertical, zero-point energy. A member may never have been made. The check that follows covers only the members that are marked as within it. On 24 measured vertical ionisation energies of transition metals' compounds (d⁰ and d¹⁰ halides and oxides, metallocenes and two carbonyls), ωB97M-V is off by a mean of 0.22 eV (2.3%), which passes the limit of 5% that was set beforehand, as do its trends."], "members": [{"member": "V(OiPr)", "ωB97M-V": 6.48, "PBE0-D3(BJ)": 6.59, "r²SCAN-D4": 6.61, "B2GP-PLYP-D3(BJ)": 6.46, "CCSD(T)": 6.55}, {"member": "V(OiPr)2", "ωB97M-V": 7.1, "PBE0-D3(BJ)": 7.05, "r²SCAN-D4": 7.07, "B2GP-PLYP-D3(BJ)": 6.98}, {"member": "V(OiPr)3", "ωB97M-V": 7.31, "PBE0-D3(BJ)": 7.06, "r²SCAN-D4": 6.57, "B2GP-PLYP-D3(BJ)": 6.66}], "agreement": {"margin": 0.05, "all methods": {"on_each_member's_sign": {"agree": 3, "disagree": 0}, "on_each_pair's_order": {"agree": 1, "disagree": 1, "too_close_to_tell": 1}}, "PBE0-D3(BJ) against ωB97M-V": {"on_each_member's_sign": {"agree": 3, "disagree": 0}, "on_each_pair's_order": {"agree": 2, "disagree": 0, "too_close_to_tell": 1}, "mean_difference": -0.0633, "mean_absolute_difference_as_percent_of_the_mean_size": 2.0, "mean_absolute_difference_in_changes_between_members_as_percent_of_their_mean_size": 43.4}, "r²SCAN-D4 against ωB97M-V": {"on_each_member's_sign": {"agree": 3, "disagree": 0}, "on_each_pair's_order": {"agree": 1, "disagree": 1, "too_close_to_tell": 1}, "mean_difference": -0.213, "mean_absolute_difference_as_percent_of_the_mean_size": 4.3, "mean_absolute_difference_in_changes_between_members_as_percent_of_their_mean_size": 104.8}, "B2GP-PLYP-D3(BJ) against ωB97M-V": {"on_each_member's_sign": {"agree": 3, "disagree": 0}, "on_each_pair's_order": {"agree": 2, "disagree": 1}, "mean_difference": -0.263, "mean_absolute_difference_as_percent_of_the_mean_size": 3.8, "mean_absolute_difference_in_changes_between_members_as_percent_of_their_mean_size": 75.9}}}, {"quantity": "the adiabatic ionisation energy, in eV", "methods_and_checks": ["Single points in PySCF, in a triple-zeta basis with diffuse functions (quadruple zeta for CCSD(T)), on ωB97X-D3(BJ) structures, with a shared spin–orbit shift and, unless the value is vertical, zero-point energy. A member may never have been made. Each ion has the lowest form that any start reached. Other isomers weren't searched for, and may lie lower. The check that follows covers only the members that are marked as within it. On 23 measured adiabatic ionisation energies of transition metals' compounds (small oxides, carbonyls, Cp compounds and three monofluorides), ωB97M-V is off by a mean of 0.22 eV (2.9%), which passes the limit of 5% that was set beforehand, as do its trends."], "members": [{"member": "V(OiPr)", "ωB97M-V": 6.28, "PBE0-D3(BJ)": 6.34, "r²SCAN-D4": 6.33, "B2GP-PLYP-D3(BJ)": 6.21, "CCSD(T)": 6.24}, {"member": "V(OiPr)2", "ωB97M-V": 6.88, "PBE0-D3(BJ)": 6.87, "r²SCAN-D4": 6.92, "B2GP-PLYP-D3(BJ)": 6.78}, {"member": "V(OiPr)3", "ωB97M-V": 6.46, "PBE0-D3(BJ)": 6.27, "r²SCAN-D4": 5.85, "B2GP-PLYP-D3(BJ)": 5.89}], "agreement": {"margin": 0.05, "all methods": {"on_each_member's_sign": {"agree": 3, "disagree": 0}, "on_each_pair's_order": {"agree": 2, "disagree": 1}}, "PBE0-D3(BJ) against ωB97M-V": {"on_each_member's_sign": {"agree": 3, "disagree": 0}, "on_each_pair's_order": {"agree": 2, "disagree": 1}, "mean_difference": -0.0467, "mean_absolute_difference_as_percent_of_the_mean_size": 1.3, "mean_absolute_difference_in_changes_between_members_as_percent_of_their_mean_size": 41.7}, "r²SCAN-D4 against ωB97M-V": {"on_each_member's_sign": {"agree": 3, "disagree": 0}, "on_each_pair's_order": {"agree": 2, "disagree": 1}, "mean_difference": -0.173, "mean_absolute_difference_as_percent_of_the_mean_size": 3.6, "mean_absolute_difference_in_changes_between_members_as_percent_of_their_mean_size": 110.0}, "B2GP-PLYP-D3(BJ) against ωB97M-V": {"on_each_member's_sign": {"agree": 3, "disagree": 0}, "on_each_pair's_order": {"agree": 2, "disagree": 1}, "mean_difference": -0.247, "mean_absolute_difference_as_percent_of_the_mean_size": 3.8, "mean_absolute_difference_in_changes_between_members_as_percent_of_their_mean_size": 83.3}}}, {"quantity": "the adiabatic electron affinity, in eV", "methods_and_checks": ["Single points in PySCF, in a triple-zeta basis with diffuse functions (quadruple zeta for CCSD(T)), on ωB97X-D3(BJ) structures, with a shared spin–orbit shift and, unless the value is vertical, zero-point energy. A member may never have been made. Each ion has the lowest form that any start reached. Other isomers weren't searched for, and may lie lower. The check that follows covers only the members that are marked as within it. On 36 measured adiabatic electron affinities of transition metals' compounds (mostly oxides and carbonyls, with only two halides), ωB97M-V is off by a mean of 0.20 eV (9.8%), which passes the limit of 12% that was set beforehand, as do its trends."], "members": [{"member": "V(OiPr)", "ωB97M-V": 0.79, "PBE0-D3(BJ)": 0.57, "r²SCAN-D4": 0.51, "B2GP-PLYP-D3(BJ)": 0.72, "CCSD(T)": 0.87}, {"member": "V(OiPr)2", "note": "In the reference determinant of B2GP-PLYP-D3(BJ), V(OiPr)2⁻ is a mixture of spins (⟨S²⟩ is 2.71, against 2.00 for a pure triplet), which makes B2GP-PLYP-D3(BJ) less sure.", "ωB97M-V": 0.44, "PBE0-D3(BJ)": 0.18, "r²SCAN-D4": 0.15, "B2GP-PLYP-D3(BJ)": 0.1}, {"member": "V(OiPr)3", "ωB97M-V": 0.91, "PBE0-D3(BJ)": 0.84, "r²SCAN-D4": 0.68, "B2GP-PLYP-D3(BJ)": 0.78}], "agreement": {"margin": 0.05, "all methods": {"on_each_member's_sign": {"agree": 3, "disagree": 0}, "on_each_pair's_order": {"agree": 3, "disagree": 0}}, "PBE0-D3(BJ) against ωB97M-V": {"on_each_member's_sign": {"agree": 3, "disagree": 0}, "on_each_pair's_order": {"agree": 3, "disagree": 0}, "mean_difference": -0.183, "mean_absolute_difference_as_percent_of_the_mean_size": 25.7, "mean_absolute_difference_in_changes_between_members_as_percent_of_their_mean_size": 40.4}, "r²SCAN-D4 against ωB97M-V": {"on_each_member's_sign": {"agree": 3, "disagree": 0}, "on_each_pair's_order": {"agree": 3, "disagree": 0}, "mean_difference": -0.267, "mean_absolute_difference_as_percent_of_the_mean_size": 37.4, "mean_absolute_difference_in_changes_between_members_as_percent_of_their_mean_size": 12.8}, "B2GP-PLYP-D3(BJ) against ωB97M-V": {"on_each_member's_sign": {"agree": 3, "disagree": 0}, "on_each_pair's_order": {"agree": 3, "disagree": 0}, "mean_difference": -0.18, "mean_absolute_difference_as_percent_of_the_mean_size": 25.2, "mean_absolute_difference_in_changes_between_members_as_percent_of_their_mean_size": 57.4}}}, {"quantity": "the peak of the total cross section for ionisation by electrons, in Å²", "methods_and_checks": ["The binary-encounter-Bethe (BEB) model, on PySCF's Hartree–Fock orbitals with its threshold moved to DFT's ionisation energy, or on G₀W₀'s levels from ωB97X-D3(BJ). Both have core potentials beyond Ne. On 1 measured peak cross section of a transition metal's compound, BEB on Hartree–Fock's levels is off by 0.30 Å² (2.0%), but that is too few to judge."], "members": [{"member": "V(OiPr)", "BEB on Hartree–Fock's levels": 13.4, "BEB on G₀W₀'s levels": 15.8}, {"member": "V(OiPr)2", "BEB on Hartree–Fock's levels": 22.2, "BEB on G₀W₀'s levels": 25.8}, {"member": "V(OiPr)3", "BEB on Hartree–Fock's levels": 30.7, "BEB on G₀W₀'s levels": 36.1}], "agreement": {"BEB on G₀W₀'s levels against BEB on Hartree–Fock's levels": {"on_each_member's_sign": {"agree": 3, "disagree": 0}, "on_each_pair's_order": {"agree": 3, "disagree": 0}, "mean_difference": 3.8, "mean_absolute_difference_as_percent_of_the_mean_size": 17.2, "mean_absolute_difference_in_changes_between_members_as_percent_of_their_mean_size": 17.3}}}, {"quantity": "the mean static electronic polarisability, in Å³", "methods_and_checks": ["ωB97M-V without its VV10 term, in PySCF, with all electrons in x2c-TZVPPall and diffuse functions. The polarisability is the electronic part alone, from the dipole in small static fields. The check that follows covers only the members that are marked as within it. On 16 measured polarisabilities (of hydrides, halides, three metallocenes and OsO4), ωB97M-V is off by a mean of 0.31 Å³ (3.6%), which passes the limit of 6% that was set beforehand, as do its trends."], "members": [{"member": "V(OiPr)", "ωB97M-V": 18.1}, {"member": "V(OiPr)2", "ωB97M-V": 18.7}, {"member": "V(OiPr)3", "ωB97M-V": 24.1}]}]}